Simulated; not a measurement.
{"formula": "Ba4Fe3S6F4", "space_group": "Pnma", "property": "orbital make-up of the electronic states", "method": {"name": "r²SCAN, with Löwdin's projections of the states", "program": "our DFT code", "known_error": "In our tests on 61 crystals, our DFT code and VASP agreed within 0.05 eV on a centre and 1 point on a share nine times in ten, but another choice of orbitals often changes a share by 10 to 60% of itself, and typically moves a centre by 0.1 eV, or by 0.3 for an early metal's d and 0.7 for a metal's p."}, "notes": ["Our DFT code projects the states on free atoms' orbitals, made orthogonal by Löwdin's method, and our own script averages over energy, so counts and shares are approximate.", "A shell's centre is the mean energy of the middle 80% of its filled states, over all its element's atoms, and its marks are the means around their 10% and 90% points. Its count includes its share of the bonds, so a formally empty shell has one too.", "What a shell has below the lowest energy that is counted, as in the 2s bands of N, O and F, is left out, so its count can be short.", "Energies are from the valence-band top, and states are counted down to −12 eV, or −17 for Ba 5p. A shell may have gaps between its marks, so its centre is a mean and needn't be a level. Weight in a distant band can pull a mark far out, and the centre too.", "The shares of the highest filled and the lowest empty state are means over any states that are degenerate with them. Those within 0.3 eV can differ, since a flatter band nearby can outweigh that state.", "The rest of the states lies in shells that aren't named, such as most elements' outer s, or in no orbital, as between the atoms. Most metals' empty p shells aren't projected on, so their neighbours' counts and shares take in part of that weight.", "The empty d shell of Ba is projected on for the shares, and not for the counts.", "The d shell of Ba is wide enough to take in part of the neighbours' states, so its weight in the filled states can be too high.", "These states are calculated without spin–orbit coupling, which would split Ba 5p.", "The remaining notes are on the crystal's structure and ground state.", "r²SCAN can choose the wrong magnetic order, or give one to a crystal that really has none."], "caution": "The crystal's structure or ground state is in some doubt; see the notes after the results.", "values": {"filled_shells": {"Ba 5p": {"electrons_per_atom": 6.0, "centre_eV": -11.67, "lower_mark_eV": -12.3, "upper_mark_eV": -10.6}, "Fe 3d": {"electrons_per_atom": 6.2, "centre_eV": -3.53, "lower_mark_eV": -4.9, "upper_mark_eV": -0.8}, "S 3p": {"electrons_per_atom": 5.1, "centre_eV": -2.18, "lower_mark_eV": -4.6, "upper_mark_eV": -0.5}, "F 2p": {"electrons_per_atom": 5.8, "centre_eV": -4.22, "lower_mark_eV": -4.6, "upper_mark_eV": -3.8}}, "shares_within_0.3_eV_of_the_valence_band_top_percent": {"S 3p": 59, "Fe 3d": 34, "Ba 5d": 3, "F 2p": 1, "the rest": 4}, "shares_within_0.3_eV_of_the_conduction_band_bottom_percent": {"Fe 3d": 77, "S 3p": 15, "Ba 5d": 2, "the rest": 6}, "shares_of_the_highest_filled_state_percent": {"S 3p": 75, "Fe 3d": 19, "Ba 5d": 3, "the rest": 3}, "shares_of_the_lowest_empty_state_percent": {"Fe 3d": 77, "S 3p": 14, "Ba 5d": 2, "the rest": 7}}, "structure": {"cell": {"a": 12.307, "b": 19.195, "c": 6.117}, "sites": [["Ba", "8d", 0.0017, 0.0796, 0.2485], ["Ba", "8d", 0.2487, 0.0781, 0.7421], ["Fe", "4c", 0.0594, 0.25, 0.8942], ["Fe", "4c", 0.2039, 0.25, 0.3659], ["Fe", "4c", 0.4082, 0.25, 0.9116], ["S", "4c", 0.0204, 0.25, 0.2604], ["S", "4c", 0.2362, 0.25, 0.7465], ["S", "8d", 0.0109, 0.651, 0.2547], ["S", "8d", 0.2393, 0.648, 0.7388], ["F", "8d", 0.1236, -0.0009, 0.4959], ["F", "8d", 0.1237, 0.0009, 0.9953]], "relaxed_in": "r²SCAN", "starting_structure": "a measured one from the Crystallography Open Database"}, "ground_state": {"method": "r²SCAN", "program": "our DFT code", "energy_above_hull_meV_per_atom": 1, "magnetic_order": "antiferromagnetic"}, "notes_on_the_results": {"notes": ["The highest energy at which Ba 5p holds most of the states is −11.13 eV, with no empty range between that and the next filled states.", "The remaining notes are on the crystal's structure and ground state.", "The crystal's relaxation moved far from the starting structure.", "An atom of Fe has a shortest bond of 2.35 Å, against 2.51 in the starting structure.", "Without a U, the gap in r²SCAN of a compound with moments on an open d shell can be several times too narrow."]}, "run_times": {"this_property": ["Our DFT code, r²SCAN single point with density of states, 2 runs (136 atoms, 3×3×3 k-mesh, 5×5×5 k-mesh for the density of states, spin-polarised): 40 to 52 min each on 32 vCPUs (Intel Xeon).", "Of these, the runs added for the analysis of the shells (methods run: r²SCAN) used 28 vCPU-hours.", "Of these, the runs added for the analysis of the band edges (methods run: r²SCAN) used 21 vCPU-hours.", "A calculation may also rest on runs that weren't added for it."]}}